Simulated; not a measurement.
{"formula": "CuSbS2", "space_group": "Pnma", "property": "the optical frequencies, with the atoms that move in each", "method": {"name": "lattice dynamics at Γ, starting from the crystal as relaxed in HSEsol", "program": "our DFT code", "run_in": "HSEsol", "as_run": ["Our DFT code calculated the vibrations at Γ by perturbation theory in HSEsol, for the relaxed crystal. The force constants come from a coarser k-mesh than usual, and are corrected by the change that r²SCAN shows between the two."], "in_general": "The harmonic frequencies at the zone centre of the primitive cell are calculated in the ground state's own method and magnetic order, for a metal or an insulator. They leave out the longitudinal shift, anharmonicity and the rest of the zone, so they can't show that a crystal is stable. Against 15 or more crystals' measurements, r²SCAN's and HSE06's highest frequency was typically 2 or 3% off, more if soft. Our DFT code gives the force constants, or VASP the forces on displaced atoms, from which our own scripts take them. The scripts impose the crystal's symmetry and the acoustic sum rule, and find the modes."}, "notes": ["Our DFT code calculated the vibrations at Γ by perturbation theory in HSEsol, for the relaxed crystal. The force constants come from a coarser k-mesh than usual, and are corrected by the change that r²SCAN shows between the two."], "values": {"lowest_optical_vibration_at_Γ_in_cm⁻¹": 33, "highest_vibration_at_Γ_without_the_longitudinal_shift_in_cm⁻¹": 359}, "structure": {"cell": {"a": 5.982, "b": 3.762, "c": 14.327}, "sites": [["Cu", "4c", 0.2463, 0.25, 0.1722], ["Sb", "4c", 0.2746, 0.25, 0.937], ["S", "4c", 0.1278, 0.25, 0.3239], ["S", "4c", 0.3771, 0.25, 0.5949]], "relaxed_in": "HSEsol", "starting_structure": "a measured one from the Crystallography Open Database"}, "notes_on_the_results": {"notes": ["Optical vibrations at Γ in cm⁻¹, each with the element that has the largest share of its kinetic energy: 33 (75% Sb), 43 (82% Sb), 45 (61% Sb), 46 (86% Sb), 54 (50% Cu), 66 (48% Cu), 66 (65% Sb), 69 (71% Cu), 70 (79% Cu), 75 (53% Sb), 76 (79% Cu), 81 (45% Cu), 93 (51% Cu), 109 (60% Sb), 110 (58% Sb), 132 (67% Cu), 133 (70% Cu), 135 (73% Cu), 145 (75% Cu), 150 (42% Cu), 151 (53% Cu), 179 (65% S), 181 (76% S), 183 (95% S), 196 (80% S), 210 (72% S), 223 (84% S), 223 (88% S), 244 (90% S), 246 (83% S), 256 (79% S), 260 (81% S), 261 (90% S), 264 (83% S), 268 (84% S), 285 (87% S), 288 (87% S), 324 (88% S), 329 (87% S), 337 (86% S), 344 (89% S), 346 (85% S), 350 (90% S), 351 (90% S), 359 (86% S). In a polar crystal these are the transverse frequencies.", "Each element's frequency in cm⁻¹, if one of its atoms moved in every primitive cell, all in step, with the other atoms held, as a root mean square over sites and directions: Cu 134, Sb 136 and S 259. That leaves out the forces between an atom and its own copies, the nearest 3.8 Å away, so an atom that moved alone could be far faster. The root mean square of all the frequencies at Γ, with the three acoustic ones as zero, is 206 cm⁻¹."]}, "run_times": {"this_calculation": ["Our DFT code, HSEsol DFPT Γ-point phonons with their ground state (16 atoms, 18 k-points): 24 min on 16 vCPUs (Intel Xeon).", "Our DFT code, r²SCAN DFPT Γ-point phonons with their ground state, 2 runs (16 atoms): 96 s (18 k-points) and 4.8 min (80 k-points) on 16 vCPUs (AMD EPYC).", "Together these used 8.2 vCPU-hours."]}}